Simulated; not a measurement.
{"film": "HfN", "face": "HfN(100)", "precursor": "HfI4", "co_reactants": ["NH3"], "about": "A calculated cycle of thermal atomic layer deposition (ALD), in growth on one face of the film itself, so it says nothing of nucleation on another material. Its values are calculated, and use a measurement only where they say so. The precursor and the process may never have been tried, and volatility wasn't calculated. * marks an adsorbed species, (g) a gas and (s) a solid. Formulas show which atoms are joined, and no multiple bonds.", "caveat": "In rev-vdW-DF2's tests of this slab with Cl, CO and an adatom, a finer k-mesh than the energies' moved an energy of adsorption by up to 0.02 eV (1.1%), a wider cell (where the site was the same) by 0.01 eV (0.6%), and more held layers by 0.07 eV (3.0%), where the percentages are of those energies' mean size. Its low work function can bring the program's warning of density in the vacuum, but 7.5 Å more vacuum moved the energies of NH₃, NH₂ and Br by at most 0.001 eV (0.1% of their binding). Vibrations are taken on a rigid slab, so by the reduced mass the stretch of a bond to one of its N, other than H's, can be a quarter or more too low.", "series": ["Thermal ALD on HfN(100) with NH3, in which the metal's precursor changes", "Thermal ALD on HfN(100) from HfI4, in which the co-reactant changes", "Thermal ALD from HfI4 and NH3, in which the film or its face changes"], "conditions": "HfI4 at 10 Pa for 2 s, then NH3 at 100 Pa for 10 s, each followed by 5 s in vacuum.", "method": {"slab": "The slab was cut from the crystal at rev-vdW-DF2's lattice (a = 4.529 Å), and is 6.9 Å thick, with its lowest 50% of atoms held and Hf and N outermost. In rev-vdW-DF2 it had the lowest surface energy of 6 endings with the film's own formula, of 6 low-index faces that aren't polar, each in its smallest cell.", "dft": "Plane-wave PAW DFT in our DFT code. Each adsorbed fragment and each step was calculated alone on a slab about 11 to 14 Å wide. Learned potentials proposed poses and paths, and rev-vdW-DF2 gave the structures and the adsorbates' harmonic vibrations. r²SCAN+rVV10, optB88-vdW and RPBE are single points on those. optB88-vdW is close kin to rev-vdW-DF2, so their agreement shows little. RPBE has no dispersion, and can leave a molecule unbound on those structures, which acts as a false barrier to its landing, so its kinetics means little for bulky precursors.", "network": "The steps were listed by rule: the loss of each ligand, the scissions of small fragments, chosen transfers of H and of ligands, and the ways to volatile products. A step outside that list may be faster. A metal complex or silane that any of our cycles doses is taken only in the pose in which it lands, even where a step makes it on the face. Some have a form that is lower by 0.2 to about 2 eV, so such a step can be far too slow. On a nitride the metal can also take one NH3, or a fragment of it, which may have fewer H as ligands leave. It keeps that while its other ligands leave in one assumed order. The metal and its N then join a nitride as at a kink, bare or with one adsorbed O, or in the further run with one halogen, and nitrides can grow in every run. No N bridges two adsorbed metal atoms, and the slab's own N can be bonded to, but leaves only by way of the solid. An amine or a hydrazine gives the metal N only by breaking on the face. For crowding, species with only N, H and the metal count as a co-reactant's, whichever reactant brought their N.", "rates": "Harmonic transition-state theory, on the adsorbates' own modes less a saddle's lowest, with those under 50 cm⁻¹ raised to that, and ideal gases with their full entropy. There's no tunnelling, and equivalent paths count once. Diffusion and a molecule's landing in its adsorbed state are assumed to have no barrier. An atom joins or leaves a solid, with no barrier, as a bare adatom. On a flat face a lone one usually lies well above the solid, so the last ligand may leave more easily at a real step or island. A metal atom can also do so with one of the face's O, as at a kink, and in a further run with one halogen. Either can give etching, which may or may not be real. Where DFT's layers of a compound film's own elements, or of Al or Zn, gather into islands, atoms also pass straight between those and the solids, which can speed etching as well as growth, though a step's values are a lone adatom's. Other atoms first have to leave theirs.", "simulation": "Our own mean-field rate equations, with 15 sites a nm² and nothing fitted to measurements, ran from the clean face for up to 100 cycles. Residues can go on building up for thousands, so even a growth that isn't marked as still changing may later fall, or stop. By-products never return, one with a metal, Si or B but no C or H leaves no faster than its vapour pressure in that functional allows (where it isn't also a reactant, and the calculated solids and 100 Pa of O2 can make it up; RPBE's is often many powers of ten above the others', and can give false etching), and the face keeps its structure. In a cycle, residues stay on top and block the face, and a solid that their chemical potentials favour is only noted. The precursor was also run by itself, on the steps that all its cycles on this face share, and once more with its metal's carbides, nitrides, oxides and phosphides free to grow and one atomic layer of the film within reach. Any carbon of its own can also become graphite, with no barrier, in a third such run, and in no other. In those three its own O, and its N except on a nitride, are crowded as its other fragments are. No other solid has a surface of its own, so the model can miss the growth of an oxide that ends a real window. The cycles ended sooner only where they repeated exactly, or were very slow to integrate. Any others are marked as still changing if their deposit varied by over 5% plus 0.005 atoms a nm² in the last 30, unless they swing. A swing's mean can depend on the time steps. The metal and each calculated compound of the film's two elements can grow, with no barrier to nucleation or to mixing, though a bare metal atom reaches a compound only through its pure solid, and one atomic layer of the earlier film can react in each cycle, or in the whole of a reactant's run by itself. Many windows rest on that depth. Bare foreign adatoms that are under 1e-20 a site name no solid, unless the face also holds islands of them, or bare carbon chains.", "crowding": "A fragment's binding weakens as in DFT's layers of it, or of one with the same two or more atoms other than H, and steeply beyond the densest, which a small cell can make too sharp for a large ligand. Any other, and NH3, is raised by the layer's spreading pressure times its van der Waals footprint, and if it's volatile by at most its binding. Any attraction in DFT's layers is left out, unless single atoms gather into islands. A gas with a calculated vapour pressure counts as volatile above 1e-4 Pa, a sharp switch that can itself start or stop the growth. Only this cycle's own layers lend their curves, so another cycle on this face may crowd the same fragment differently. A molecule that may lie on top of the layer takes almost no room, so one that evaporates slowly can pile up past a layer. A metal complex's saddle is raised as its reactants are, and any other by the mean of its two sides. There are no hydrogen bonds between unlike species, so NH3 and H2O are hindered too much. In 5678 of our rev-vdW-DF2 calculations of a fragment or a saddle in a layer of another, made after this rule was chosen, the mean rise was 0.52 eV, and 0.80 eV by this rule, whose mean error was 0.50 eV (77% of the rises' mean size). 40% of those layers were of O, CO, Cl or F, and 75% on pure metals. A full layer can jam, since a step's products need their whole size in it, which can give a false lack of growth. Growth can be very sensitive to those sizes: making one residue 7% smaller cut one cycle's a hundredfold, and giving fragments that differ only in H their own sizes, in place of one, moved some onsets by over 200 K, in several functionals alike. The model also assumes that H crowds only H, that bare metal atoms crowd only each other, that a co-reactant's own O, N, halogen, Si, B, Al or Zn species crowd only each other (but for O beside a halide or oxide precursor), and that all the rest crowd each other. In DFT's layers those groups do crowd each other. The assumption stands in for a real layer's defects and for reactions on top of it, so the groups' amounts can add up to more than a real face holds. One further run has a single group."}, "checks_against_measurements": ["This model missed our pass mark against published processes (70% of each outcome right, and temperatures within 50 K, better than guessing their median and 75% in order). So did an earlier version, whose cases guided its changes. It ran at its own doses, on flat faces, and is fitted to no case, but wasn't built blind to any. Growth counted, self-limited or not, at any temperature that the paper tried, unless one foreign solid stayed favoured. The figures are rev-vdW-DF2's. Its new cases are too few for a pass. Of 6 processes that grew the metal, it grew it in 3, but all of those are just old cases with one more dose. In 6 that grew an oxide or a nitride, it grew no metal, but nothing else either. For 7 precursors, its temperatures of decomposition were a mean 219 K from the published ones (42% of the absolute temperature; +162 K with its sign), or 120 K (23%; +40 K) if their carbon can become graphite, against 85 K for guessing their median. Many of the published ones are only upper bounds, and one is disputed. On the old cases, which are no test of the changes, it grew the metal in 19 of the 24 that did (RPBE in 4, and rev-vdW-DF2 in 2 if every adsorbate crowds every other), and wrongly in 3 of the 11 that didn't. It was off by 78 K (16%; +58 K) in 18 lowest reported temperatures of growth, against 47 K for guessing, and by 267 K (50%; +255 K) in 8 of decomposition, or 126 K (24%; +37 K) with graphite, against 86 K. Temperatures outside 50 to 650 °C count as those ends, and without graphite 9 of the 15 precursors didn't decompose below 650 °C. Most of the processes that grew the metal burn the ligands of Ru, Rh or Ir, and none confirms the model's growth from a chloride, or of a silicide or an aluminide.", "The model also missed our pass mark on published processes for Co, Cu, Ni, Pt, W and four nitrides, with no silicide or aluminide among them. They were listed beforehand, but the model was then changed after runs on closely related cycles, and a few weren't calculated. In rev-vdW-DF2 it grew the metal in 13 of 15 that did (7 if every adsorbate crowds every other, and 4 in RPBE), though two of those were only a Cu precursor's own decomposition. The count stayed at 13 until more of nitrogen's steps were added, which made it 14, but that came after these results had been seen, so the gain is no test. It grew the metal in just 2 of 12 more that had been set aside as poorer tests. It grew a conducting nitride in 2 of 10 that did, and only from 450 °C. Of 28 that gave an oxide, another nitride or nothing, it wrongly grew the conductor in 11 (4 with that crowding), and nothing in 14. With O₂ or O₃ as the only co-reactant, all 12 processes of Co, Cu, Ni and W really gave oxides, but it gave the metal in 7. It was off by a mean 122 K (23% of the absolute temperature; +89 K with its sign) in 11 lowest reported temperatures of growth, most of all on the nitrides, against 79 K for guessing their median. In 11 temperatures of decomposition, many only bounds and none on Cu or Ni, it was off by 264 K (51%; +264 K), or 135 K (26%; +84 K) with graphite, against 66 K. Those figures count as 650 °C the 2 that didn't grow below that, and the 7 that didn't decompose (1 with graphite).", "Against the tabulated enthalpies of 26 whole reactions of 12 precursors (halides, carbonyls and RuO₄), for each molecule of precursor, the mean absolute error was 1.57 eV (47% of the mean size) in rev-vdW-DF2, 1.59 (47%) in r²SCAN+rVV10, 1.94 (57%) in optB88-vdW and 1.76 (52%) in RPBE. Every one was too far uphill in every method, so the methods' spread doesn't show this error. VASP repeated three of them in all but RPBE, and was a further 0.05 to 0.36 eV uphill (2% to 13% of the error). In rev-vdW-DF2, 93 differences between them of over 0.3 eV (5.1 on average) were 15% off, and 95% had the right sign. So rev-vdW-DF2 missed our pass mark (0.5 eV and 15%). For 3 that burn two precursors' ligands, the mean absolute error was 5.53 eV (8.9% of the mean size) in rev-vdW-DF2, 4.46 (7.1%) in r²SCAN+rVV10, 5.67 (9.1%) in optB88-vdW and 4.88 (7.8%) in RPBE. So rev-vdW-DF2 missed our pass mark (the same).", "Against 15 barriers of small molecules on Ru, Rh, Ir and NiAl, derived from measurements (three are those of functionals that match molecular beams, one of them RPBE), the mean absolute error was 0.41 eV (46% of the mean size) in rev-vdW-DF2, 0.50 (55%) in r²SCAN+rVV10, 0.35 (39%) in optB88-vdW and 0.16 (18%) in RPBE. On average rev-vdW-DF2 put the 7 from the gas 0.56 eV (77%) too low, the 5 splittings on the surface 0.29 eV (31%) too low and the 3 recombinations 0.28 eV (22%) too high. In rev-vdW-DF2, 29 differences between them of over 0.2 eV (0.87 on average) were 58% off, and 86% had the right sign. So rev-vdW-DF2 missed our pass mark (0.2 eV and 25%, with differences under 50% off and 85% right in sign). RPBE met it. Trends between faces are barely tested. No measured case had a halogen, a precursor or a large ligand, or was on Mo or a silicide.", "Against 9 binding energies of H, O and small molecules on Ru, Rh and Ir, derived from measurements, the mean absolute error was 0.33 eV (29% of the mean size) in rev-vdW-DF2, 0.49 (43%) in r²SCAN+rVV10, 0.33 (29%) in optB88-vdW and 0.29 (25%) in RPBE. In rev-vdW-DF2, all of them were too strong. RPBE's error is mostly that of NH₃ and two alkanes, which it binds too weakly or not at all. In rev-vdW-DF2, 7 differences between them of over 0.2 eV (0.61 on average) were 25% off, and 100% had the right sign. So rev-vdW-DF2 missed our pass mark (0.2 eV and 25%, with differences under 50% off and 85% right in sign). Trends between faces are barely tested. No measured case had a halogen, a precursor or a large ligand, or was on Mo or a compound."], "this_network": {"fragments": 51, "steps": {"with a saddle": 87, "with no saddle on their lowest proposed path": 2, "with an estimated top": 16, "dropped, since a fragment of theirs falls apart by itself": 2, "left out for want of a value": 5}, "layers": 7, "left_out": ["Hf(NH2)(HI)I* → Hf(NH2)I* + HI*", "Hf(NH2)I4* + H* → Hf(NH2)I3* + HI*", "Hf(NH2)I2* + H* → Hf(NH2)I* + HI*", "Hf(NH)I2* → Hf(HI)NI*", "Hf(NH2)I* → Hf(HI)(NH)*"]}, "how_steps_are_given": "Each functional's list is the reaction energy and the barrier (electronic, in eV), and log10 of the rate constant per second at 200, 300 and 400 °C. All are for the bare face, and count from reactants that lie apart, so crowding changes them. A rate is the constant times each reactant's coverage, and a landing's is for one site at its dose's pressure. The bonds and the prefactor are rev-vdW-DF2's, and the prefactor goes with the electronic barrier at 300 °C. The lists of fastest steps rank only scissions, chosen transfers and desorption, and not additions or most other reverse steps, which may be faster.", "cycle": {"simulation": "rev-vdW-DF2's at 575 °C", "outcome": "self-limited growth, off the film's composition", "its last cycle's balance for each Hf atom, to two figures, without traces but with side reactions, which an endless supply of gas can make huge": "HfI4(g) + 100000 NH3(g) → 0.33 Hf3N4(s) + 150000 H2(g) + 0.061 I2(g) + 51000 N2(g) + 2.5 HI(g) + 1.4 I(g)", "doubt": "For its gases to leave at 575 °C, the model's crowding has to weaken their binding: I's by at least 1.2 eV. On a real face they may stay, or react in another way.", "route": "One closed route along that cycle's net flows, for one unit of Hf3N4. Others run beside it, so its net reaction needn't be the balance.", "net": {"reaction": "3 HfI4(g) + 4 NH3(g) → Hf3N4(s) + 12 HI(g)", "electronic energy, and free energy at 200, 300 and 400 °C with each gas at 1 bar, in eV": {"rev-vdW-DF2": [6.26, 2.2, 1.67, 1.13], "r²SCAN+rVV10": [6.74, 2.68, 2.15, 1.61], "optB88-vdW": [6.53, 2.47, 1.94, 1.4], "RPBE": [8.97, 4.91, 4.38, 3.85]}, "agreement": "The functionals agree on the sign at 300 °C, where they differ by up to 2.71 eV, or 107% of its mean size."}, "doses": [{"dose": "HfI4", "sum": "3 HfI4(g) → 3 HfI4*", "steps": [{"step": "HfI4(g) → HfI4*", "times": "3", "rev-vdW-DF2": [-4.8, 0.0, 3.5, 3.4, 3.4], "r²SCAN+rVV10": [-5.5, 0.0, 3.5, 3.4, 3.4], "optB88-vdW": [-4.97, 0.0, 3.5, 3.4, 3.4], "RPBE": [-2.73, 0.0, 3.5, 3.4, 3.4]}]}, {"dose": "NH3", "sum": "3 HfI4* + 4 NH3(g) → Hf3N4(s) + 12 HI(g)", "steps": [{"step": "NH3(g) → NH3*", "times": "4", "rev-vdW-DF2": [-1.07, 0.0, 5.3, 5.2, 5.2], "r²SCAN+rVV10": [-1.17, 0.0, 5.3, 5.2, 5.2], "optB88-vdW": [-1.11, 0.0, 5.3, 5.2, 5.2], "RPBE": [-0.59, 0.0, 5.3, 5.2, 5.2]}, {"step": "NH3* → NH2* + H*", "times": "4", "rev-vdW-DF2": [-0.43, 1.02, 2.7, 4.3, 5.4], "r²SCAN+rVV10": [-0.74, 0.99, 3.0, 4.5, 5.6], "optB88-vdW": [-0.59, 1.06, 2.3, 4.0, 5.2], "RPBE": [-0.46, 1.06, 2.2, 3.9, 5.1], "bonds_at_the_saddle": "N–H 1.46 Å", "log10_prefactor": 13.3}, {"step": "HfI4* + NH2* → Hf(NH2)I4*", "times": "3", "rev-vdW-DF2": [0.08, 1.1, 1.3, 3.4, 4.8], "r²SCAN+rVV10": [0.12, 1.2, 0.2, 2.4, 4.0], "optB88-vdW": [0.09, 1.09, 1.4, 3.4, 4.8], "RPBE": [-0.14, 0.92, 3.2, 4.9, 6.1], "bonds_at_the_saddle": "Hf–N 2.95 Å", "log10_prefactor": 13.0}, {"step": "Hf(NH2)I4* → Hf(NH2)I3* + I*", "times": "3", "rev-vdW-DF2": [-0.9, 0.28, 9.5, 10.1, 10.4], "r²SCAN+rVV10": [-1.03, 0.25, 9.8, 10.3, 10.6], "optB88-vdW": [-0.92, 0.23, 10.0, 10.5, 10.8], "RPBE": [-0.88, 0.28, 9.6, 10.1, 10.5], "bonds_at_the_saddle": "Hf–I 4.20 Å", "log10_prefactor": 12.5}, {"step": "Hf(NH2)I3* → Hf(NH)I3* + H*", "times": "3", "rev-vdW-DF2": [-0.27, 1.35, 0.5, 2.7, 4.3], "r²SCAN+rVV10": [-0.5, 1.38, 0.1, 2.4, 4.0], "optB88-vdW": [-0.42, 1.34, 0.6, 2.8, 4.4], "RPBE": [-0.41, 1.42, -0.2, 2.1, 3.8], "bonds_at_the_saddle": "N–H 1.49 Å", "log10_prefactor": 14.6}, {"step": "Hf(NH)I3* → HfNI3* + H*", "times": "3", "rev-vdW-DF2": [0.37, 1.78, -4.8, -1.7, 0.5], "r²SCAN+rVV10": [0.14, 1.79, -5.0, -1.9, 0.3], "optB88-vdW": [0.22, 1.76, -4.5, -1.5, 0.6], "RPBE": [0.23, 1.84, -5.4, -2.2, 0.0], "bonds_at_the_saddle": "N–H 1.55 Å", "log10_prefactor": 13.9}, {"step": "HfNI3* → HfNI2* + I*", "times": "3", "rev-vdW-DF2": [0.21, 0.32, 9.0, 9.6, 10.0], "r²SCAN+rVV10": [0.19, 0.36, 8.6, 9.3, 9.7], "optB88-vdW": [0.19, 0.3, 9.2, 9.8, 10.2], "RPBE": [-0.06, 0.26, 9.6, 10.1, 10.5], "bonds_at_the_saddle": "Hf–I 4.90 Å", "log10_prefactor": 12.4}, {"step": "HfNI2* → HfNI* + I*", "times": "3", "rev-vdW-DF2": [0.4, 0.73, 5.0, 6.4, 7.3], "r²SCAN+rVV10": [0.23, 0.61, 6.3, 7.4, 8.2], "optB88-vdW": [0.31, 0.66, 5.7, 6.9, 7.8], "RPBE": [0.19, 0.73, 4.9, 6.3, 7.3], "bonds_at_the_saddle": "Hf–I 3.66 Å", "log10_prefactor": 12.8}, {"step": "HfNI* → HfN* + I*", "times": "3", "rev-vdW-DF2": [0.33, 0.46, 7.4, 8.3, 8.9], "r²SCAN+rVV10": [0.35, 0.54, 6.5, 7.6, 8.3], "optB88-vdW": [0.3, 0.44, 7.6, 8.5, 9.0], "RPBE": [0.22, 0.47, 7.3, 8.2, 8.8], "bonds_at_the_saddle": "Hf–I 5.57 Å", "log10_prefactor": 12.3}, {"step": "HfN* → HfN(s), as at a kink, with no saddle by assumption", "times": "3", "reaction_energy_eV": {"rev-vdW-DF2": -3.27, "r²SCAN+rVV10": -3.31, "optB88-vdW": -3.12, "RPBE": -2.89}}, {"step": "NH2* → NH* + H*", "rev-vdW-DF2": [0.66, 1.87, -4.5, -1.3, 0.9], "r²SCAN+rVV10": [0.42, 1.88, -4.6, -1.5, 0.8], "optB88-vdW": [0.47, 1.81, -3.8, -0.8, 1.4], "RPBE": [0.33, 1.72, -2.9, 0.0, 2.0], "bonds_at_the_saddle": "N–H 1.61 Å", "log10_prefactor": 15.1}, {"step": "NH* → H* + N*", "rev-vdW-DF2": [0.97, 2.07, -8.2, -4.6, -2.1], "r²SCAN+rVV10": [0.78, 2.12, -8.7, -5.0, -2.4], "optB88-vdW": [0.86, 2.08, -8.2, -4.6, -2.1], "RPBE": [1.05, 2.3, -10.6, -6.6, -3.7], "bonds_at_the_saddle": "N–H 1.70 Å", "log10_prefactor": 13.6}, {"step": "3 HfN(s) + N* → Hf3N4(s)", "reaction_energy_eV": {"rev-vdW-DF2": -1.29, "r²SCAN+rVV10": -1.35, "optB88-vdW": -1.24, "RPBE": -0.97}}, {"step": "H* + I* → HI(g)", "times": "12", "note": "No minimum was found for HI*, whose pieces stand for it.", "rev-vdW-DF2": [2.96, 2.96, -15.9, -10.6, -6.8], "r²SCAN+rVV10": [3.54, 3.54, -22.1, -15.7, -11.1], "optB88-vdW": [3.18, 3.18, -18.3, -12.5, -8.5], "RPBE": [2.68, 2.68, -13.0, -8.2, -4.7], "log10_prefactor": 15.4}]}]}, "competing_reactions": {"fastest_steps_of_each_reactant_and_ligand": {"HfI4*": [{"step": "HfI4* → HfI3* + I*", "rev-vdW-DF2": [0.51, 0.72, 5.1, 6.5, 7.4], "r²SCAN+rVV10": [0.3, 0.59, 6.5, 7.6, 8.4], "optB88-vdW": [0.45, 0.67, 5.7, 7.0, 7.9], "RPBE": [0.16, 0.63, 6.1, 7.3, 8.1], "bonds_at_the_saddle": "Hf–I 4.25 Å", "log10_prefactor": 12.8}, {"step": "HfI4* + H* → HfI3* + H* + I*", "note": "No minimum was found for HI*, whose pieces stand for it.", "rev-vdW-DF2": [0.51, 2.67, -14.4, -9.5, -6.1], "r²SCAN+rVV10": [0.3, 2.96, -17.6, -12.1, -8.3], "optB88-vdW": [0.45, 2.74, -15.2, -10.2, -6.6], "RPBE": [0.16, 2.6, -13.7, -8.9, -5.5], "bonds_at_the_saddle": "Hf–I 4.86 Å, I–H 1.79 Å", "log10_prefactor": 13.9}, {"step": "HfI4* → HfI4(g)", "rev-vdW-DF2": [4.8, 4.8, -31.9, -23.2, -17.1], "r²SCAN+rVV10": [5.5, 5.5, -39.3, -29.3, -22.3], "optB88-vdW": [4.97, 4.97, -33.6, -24.6, -18.3], "RPBE": [2.73, 2.73, -9.8, -4.9, -1.5], "log10_prefactor": 19.1}], "NH3*": [{"step": "NH3* + NH* → 2 NH2*", "rev-vdW-DF2": [-1.08, 0.0, 13.0, 13.1, 13.1], "r²SCAN+rVV10": [-1.15, 0.0, 13.0, 13.1, 13.1], "optB88-vdW": [-1.06, 0.0, 13.0, 13.1, 13.1], "RPBE": [-0.8, 0.0, 13.0, 13.1, 13.1], "bonds_at_the_saddle": "N–H 1.41 Å, N–H 1.25 Å", "log10_prefactor": 13.1}, {"step": "NH3* + N* → NH2* + NH*", "rev-vdW-DF2": [-1.4, 0.0, 13.0, 13.1, 13.1], "r²SCAN+rVV10": [-1.51, 0.0, 13.0, 13.1, 13.1], "optB88-vdW": [-1.45, 0.0, 13.0, 13.1, 13.1], "RPBE": [-1.52, 0.0, 13.0, 13.1, 13.1], "bonds_at_the_saddle": "N–H 1.44 Å, N–H 1.26 Å", "log10_prefactor": 13.1}, {"step": "NH3* → NH3(g)", "rev-vdW-DF2": [1.07, 1.07, 4.5, 6.3, 7.5], "r²SCAN+rVV10": [1.17, 1.17, 3.4, 5.4, 6.7], "optB88-vdW": [1.11, 1.11, 4.1, 5.9, 7.2], "RPBE": [0.59, 0.59, 9.6, 10.5, 11.1], "log10_prefactor": 15.7}, {"step": "NH3* → NH2* + H*", "values": "as above"}]}, "the_precursor_alone": {"about": "One dose and purge of the precursor on the clean face at 400 °C, in rev-vdW-DF2's simulation.", "gases_given_off_less_taken_up_per_nm2": {"HfI4(g)": -1.8}, "left_on_each_nm2": {"HfI4*": 1.7, "I*": 0.52, "Hf*": 0.13}, "one_of_its_routes": "HfI4(g) → HfI4*", "steps": [{"step": "HfI4(g) → HfI4*", "values": "as above"}]}, "by_thermodynamics": {"about": "Each reactant's most favourable overall reaction by itself or with the film, whatever its rate, among the calculated solids and this network's gases, by rev-vdW-DF2's free energy at 300 °C.", "HfI4": "none", "NH3": {"reaction": "3 HfN(s) + NH3(g) → Hf3N4(s) + 3/2 H2(g)", "electronic energy, and free energy at 200, 300 and 400 °C with each gas at 1 bar, in eV": {"rev-vdW-DF2": [-0.07, -0.45, -0.47, -0.5], "r²SCAN+rVV10": [-0.35, -0.73, -0.75, -0.77], "optB88-vdW": [-0.27, -0.65, -0.67, -0.69], "RPBE": [0.44, 0.06, 0.04, 0.02]}, "agreement": "The functionals disagree on the sign at 300 °C, where they differ by up to 0.79 eV, or 164% of its mean size."}}, "decomposition_in_the_gas": {"method": "Single points in Gaussian bases in our DFT code, on PBE0-D3(BJ) structures, for the single steps that a search with the learned potential OrbMol-v2 found likeliest. Saddles have transition-state theory's rates, and bonds that break without one a ceiling, from rejoining at every collision. The rates are for 10 Pa of the vapour in 100 Pa of N2, and are forward ones alone, so less is lost where the products rejoin. Surfaces, chains and routes of several steps aren't counted, and can be far faster. Against 5 measured rates of silanes' and aluminium alkyls' eliminations at high pressure, the rates were off by a mean factor of 18.1 in ωB97M-V, 19.8 in PBE0-D3(BJ) and 86.0 in r²SCAN-D4. As free-energy barriers, in ωB97M-V, 8 differences between them of over 0.2 eV (0.68 on average) were 29% off, and 100% had the right sign. So ωB97M-V missed our pass mark (tenfold, with differences under 50% off and 85% right in sign). No transition metal's rate was checked, nor the slowing at low pressure. These rates aren't in the simulation.", "HfI4": {"fastest_at_400_°C": "HfI4 → HfI3 + I", "log10 of a ceiling on the calculated channels' forward rate per second at 200, 300 and 400 °C": {"ωB97M-V": [-20.1, -14.1, -10.0], "PBE0-D3(BJ)": [-21.8, -15.4, -11.1], "r²SCAN-D4": [-21.5, -15.2, -10.9], "ωB97M(2)": [-22.6, -16.1, -11.7], "CCSD(T)": [-22.4, -15.9, -11.5]}}, "NH3": {"fastest_at_400_°C": "NH3 → NH2 + H", "log10 of a ceiling on the calculated channels' forward rate per second at 200, 300 and 400 °C": {"ωB97M-V": [-38.2, -29.6, -23.6], "PBE0-D3(BJ)": [-36.8, -28.6, -22.7], "r²SCAN-D4": [-36.3, -28.1, -22.3], "ωB97M(2)": [-38.4, -29.8, -23.8], "CCSD(T)": [-37.9, -29.4, -23.5]}}}}, "simulated_growth": {"about": "Simulated every 25 °C. Growth is the metal's atoms a nm² in the last cycle, and counts from 0.15. It's unlimited, as in chemical vapour deposition, if it's over 30 or if a dose of the precursor by itself still deposits over a quarter as much after 200 to 1,900 s of it, on the shared steps, which lack any traps or routes that this cycle's add. That deposit may then still be changing, by tenfold or more. What one reactant deposits otherwise is named at about that share, and etching is a net loss of the metal. Such rates assume an endless supply of gas. Self-limited growth needn't be saturated, since the cycle may clear the residues that stop a reactant by itself. A window is where growth is self-limited, the metal's share of the deposit is within 9 at.% of the film's, the precursor doesn't go on depositing with its residues, and no foreign solid is named. One is named only if it's favoured at the end of every dose (in unlimited growth, of the precursor's), among the elements and the incomplete set of compounds, nearly all binary, that were calculated. The face also has to hold over one atom a nm² of each of its foreign elements, even if only in whole ligands, so a solid may be favoured within a window too. Of several, the one that gains most for each of its atoms is named, though another may be more stable. Here a deposit with over 7 N for 6 Hf is off the film's composition too, since Hf3N4 would otherwise count as HfN. All four functionals put every checked deposition from a halide, a carbonyl or RuO4 too far uphill, by about half of its enthalpy's mean size, so a lack of growth, or etching, may be false even where they agree.", "doubt": "On a nitride the model has only some of the states through which a real cycle may run, and the metal has to lose its halogens and organic ligands before it joins the film. That can decide the outcome, so a lack of growth may be false. In rev-vdW-DF2 a deposit of another composition grows at 575 to 650 °C, which doesn't count as the film. At 575 °C the solids gain 1.3 N for each Hf. Near or below the simulated amounts of NH2*, DFT's layers rebuild the face or react, so their saturation is unsure, and a real face may go on reacting.", "rev-vdW-DF2": {"outcomes": {"50 to 550 °C": "no growth of HfN", "575 to 650 °C": "self-limited growth, off the film's composition"}, "°C": [100, 150, 200, 250, 300, 350, 400], "Hf in a cycle": [0, 0, 0, 0, 0, 0.019, 0.0072], "N in a cycle": [0, 0, 0, 0, 0, 0.025, 0.0095], "Hf from the precursor alone": [0, 0, 0, 0, 0, 0, 0], "still_changing_in_the_last_cycle": "400 °C", "at_400_°C_where_the_cycles_give_no_growth": {"left_on_each_nm2": {"I*": 4.9}}}, "r²SCAN+rVV10": {"outcomes": {"50 to 600 °C": "no growth of HfN", "625 to 650 °C": "self-limited growth, off the film's composition"}, "°C": [100, 150, 200, 250, 300, 350, 400], "Hf in a cycle": [0, 0, 0, 0, 0, 0, 0.0091], "N in a cycle": [0, 0, 0, 0, 0, 0, 0.012], "Hf from the precursor alone": [0, 0, 0, 0, 0, 0, 0], "at_400_°C_where_the_cycles_give_no_growth": {"left_on_each_nm2": {"HfNI3*": 1.9, "NH*": 1.5, "NH2*": 0.12, "I*": 0.067}, "most_limiting_step": "H* + I* → HI(g), in the dose and purge of NH3. Its barrier on the bare face is 3.54 eV. Made ten times faster both ways, it raises the growth a few cycles later from 0.0091 to 0.031, the most of 19 tried that pile up no residue. Over the last 20 of 200 more cycles the mean growth is 0.031 with that haste, and 0.0091 without."}}, "optB88-vdW": {"outcomes": {"50 to 600 °C": "no growth of HfN", "625 to 650 °C": "self-limited growth, off the film's composition"}, "°C": [100, 150, 200, 250, 300, 350, 400], "Hf in a cycle": [0, 0, 0, 0, 0, 0.016, 0.077], "N in a cycle": [0, 0, 0, 0, 0, 0.021, 0.1], "Hf from the precursor alone": [0, 0, 0, 0, 0, 0, 0], "at_400_°C_where_the_cycles_give_no_growth": {"left_on_each_nm2": {"HfNI3*": 1.7, "I*": 0.69, "NH*": 0.088}, "most_limiting_step": "None was confirmed. Making HfNI* → HfN* + I* ten times faster both ways raises the growth a few cycles later from 0.077 to 0.12, the most of 17 tried that pile up no residue, but that gain fades. Over the last 20 of 200 more cycles the mean growth is 0.089 with that haste, and 0.077 without. No other step was followed so long."}}, "RPBE": {"outcomes": {"50 to 450 °C": "no growth of HfN", "475 to 650 °C": "self-limited growth, off the film's composition"}, "°C": [100, 150, 200, 250, 300, 350, 400], "Hf in a cycle": [0, 0, 0, 0.0062, 0.0083, 0.016, 0.039], "N in a cycle": [0, 0.017, 0, 0.0082, 0.011, 0.022, 0.052], "Hf from the precursor alone": [0, 0, 0, 0, 0, 0, 0], "at_400_°C_where_the_cycles_give_no_growth": {"left_on_each_nm2": {"I*": 4.8, "NH*": 0.51}, "most_limiting_step": "H* + I* → HI(g), in the dose and purge of NH3. Its barrier on the bare face is 2.68 eV. Made ten times faster both ways, it raises the growth a few cycles later from 0.039 to 0.25, the most of 19 tried that pile up no residue. Over the last 20 of 200 more cycles the mean growth is 0.25 with that haste, and 0.039 without."}}, "rev-vdW-DF2, if every adsorbate crowds every other": {"50 to 325 °C": "no growth of HfN", "350 to 650 °C": "self-limited growth, off the film's composition"}, "rev-vdW-DF2, if a metal atom can join or leave the film with one halogen, as at a kink": {"50 to 325 °C": "no growth of HfN", "350 °C": "self-limited growth, off the film's composition", "375 to 575 °C": "no growth of HfN", "600 to 650 °C": "self-limited growth, off the film's composition"}}, "one_simulated_cycle": {"about": "Cycle 4 of rev-vdW-DF2's simulation at 575 °C, on each nm². Only the largest amounts are given.", "doses": [{"dose": "HfI4", "gases_given_off_less_taken_up": {"I(g)": 0.25, "HfI4(g)": -0.19, "I2(g)": 0.01}, "left_after_its_purge": {"I*": 4.5, "HfI4*": 0.15}, "change_in_solids": {"HfN(s)": 0.14, "Hf3N4(s)": -0.034}}, {"dose": "NH3", "gases_given_off_less_taken_up": {"H2(g)": 26000, "NH3(g)": -18000, "N2(g)": 8800, "HI(g)": 0.42, "HfI4(g)": 0.013}, "left_after_its_purge": {"I*": 4.6}, "change_in_solids": {"HfN(s)": -0.13, "Hf3N4(s)": 0.09}}]}, "simulated_window_up_to_400_°C": {"rev-vdW-DF2": "none", "r²SCAN+rVV10": "none", "optB88-vdW": "none", "RPBE": "none", "agreement": "No functional has one.", "rev-vdW-DF2, if every adsorbate crowds every other": "none", "rev-vdW-DF2, if the steps whose tops weren't found have no barrier": "none", "rev-vdW-DF2, if a metal atom can join or leave the film with one halogen, as at a kink": "none"}}